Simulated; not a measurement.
{"series": "Loss of Me from LaMeZ2 as a radical, in the gas", "what_changes": "the ligand Z, which stays", "about": "These values are gathered from the members' own records, and the series may have further members that aren't given here. A pair of members is compared in the methods that have both. The methods disagree on it if two put it in opposite orders, each by more than any stated margin, and it's otherwise too close to tell if one is within that margin. Signs are counted likewise. A percentage is null where the mean size is within the margin. Agreement between methods doesn't show that they're right.", "quantities": [{"quantity": "the reaction's enthalpy at 298 K, in kJ/mol", "methods_and_checks": ["Single points, in Gaussian bases, on PBE0-D3(BJ) structures, with shared vibrational and spin–orbit terms. CCSD(T) is in a triple-zeta basis, with MP2's correction to quadruple zeta. A member may never have been made. The check that follows covers only the members that are marked as within it. On 30 measured transition metals' bond enthalpies (nearly all to F, Cl or methyl, and none of them to Zr or Hf), ωB97M-V is off by a mean of 18 kJ/mol (4.8%), and passes the marks that were set beforehand."], "members": [{"member": "LaCp2Me (Z = Cp)", "note": "CCSD(T) is unsure for LaCp2, whose T1 diagnostic is 0.070.", "ωB97M-V": 273.3, "PBE0-D3(BJ)": 252.8, "r²SCAN-D4": 240.8, "ωB97M(2)": 262.4, "CCSD(T)": 267.5}, {"member": "LaMe3 (Z = Me)", "ωB97M-V": 269.5, "PBE0-D3(BJ)": 253.3, "r²SCAN-D4": 239.7, "ωB97M(2)": 256.3, "CCSD(T)": 256.0}, {"member": "LaMeCl2 (Z = Cl)", "ωB97M-V": 283.7, "PBE0-D3(BJ)": 268.9, "r²SCAN-D4": 256.7, "ωB97M(2)": 271.6, "CCSD(T)": 269.0}], "agreement": {"margin": 4.0, "all methods": {"on_each_member's_sign": {"agree": 3, "disagree": 0}, "on_each_pair's_order": {"agree": 1, "disagree": 0, "too_close_to_tell": 2}}, "PBE0-D3(BJ) against ωB97M-V": {"on_each_member's_sign": {"agree": 3, "disagree": 0}, "on_each_pair's_order": {"agree": 2, "disagree": 0, "too_close_to_tell": 1}, "mean_difference": -17.2, "mean_absolute_difference_as_percent_of_the_mean_size": 6.2, "mean_absolute_difference_in_changes_between_members_as_percent_of_their_mean_size": 40.1}, "r²SCAN-D4 against ωB97M-V": {"on_each_member's_sign": {"agree": 3, "disagree": 0}, "on_each_pair's_order": {"agree": 2, "disagree": 0, "too_close_to_tell": 1}, "mean_difference": -29.8, "mean_absolute_difference_as_percent_of_the_mean_size": 10.8, "mean_absolute_difference_in_changes_between_members_as_percent_of_their_mean_size": 38.7}, "ωB97M(2) against ωB97M-V": {"on_each_member's_sign": {"agree": 3, "disagree": 0}, "on_each_pair's_order": {"agree": 2, "disagree": 0, "too_close_to_tell": 1}, "mean_difference": -12.1, "mean_absolute_difference_as_percent_of_the_mean_size": 4.4, "mean_absolute_difference_in_changes_between_members_as_percent_of_their_mean_size": 16.2}, "CCSD(T) against ωB97M-V": {"on_each_member's_sign": {"agree": 3, "disagree": 0}, "on_each_pair's_order": {"agree": 1, "disagree": 0, "too_close_to_tell": 2}, "mean_difference": -11.3, "mean_absolute_difference_as_percent_of_the_mean_size": 4.1, "mean_absolute_difference_in_changes_between_members_as_percent_of_their_mean_size": 62.7}}}, {"quantity": "the length of the bond that breaks, in Å", "methods_and_checks": ["Relaxed in PBE0-D3(BJ), in the DFT code. On 33 measured gas-phase bond lengths, PBE0-D3(BJ) is off by a mean of 0.009 Å (0.5%), and passes the marks that were set beforehand."], "members": [{"member": "LaCp2Me (Z = Cp)", "PBE0-D3(BJ)": 2.487}, {"member": "LaMe3 (Z = Me)", "PBE0-D3(BJ)": 2.46}, {"member": "LaMeCl2 (Z = Cl)", "PBE0-D3(BJ)": 2.421}]}]}